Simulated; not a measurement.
{"material": "amorphous In₃₈Ga₃₂Zn₃₀ oxide", "family": "amorphous oxide semiconductors", "design": {"base": "In", "second": "Ga", "second_percent": 32, "third": "Zn", "third_percent": 30, "fourth": null, "fourth_percent": 0}, "nominal_atomic_percent": {"Ga": 13.62, "In": 16.17, "O": 57.45, "Zn": 12.77}, "method": "One cell of this glass, which learned potentials quenched from the melt and DFT then relaxed. One cell's values scatter about the glass's. Springs kept the hot anions from pairing. So fast a quench leaves more disorder than a real glass has, and the composition may really crystallise or unmix. VASP then calculated the cells in r²SCAN+rVV10 at one k-point, without spin. A cell counts as relaxed if no force is over 0.15 eV/Å. A learned potential proposes how the ions follow a strain or a field, and directions in which it slides are pinned. That can leave one cell's modulus a fifth too high. The moduli are Voigt's averages, an upper bound. Neighbours are counted within 1.32 times the cation's usual distance to its three nearest anions, and their means are over the cations. The mean bond length averages each kind of bond's median. The formation energy is from the elements' crystals and molecules, whose runs had their own cutoff and k-meshes, with no correction. The electrons' responses are plain r²SCAN's. ε∞ is from our DFT code, by perturbation theory on a 3×3×3 mesh, with the cells as VASP had relaxed them. The ions' part of κ is VASP's, with Born charges from a finite field at one k-point. The spectrum is VASP's, of independent electrons on a 3×3×3 mesh, with the empty bands raised by HSE06's shift. Tauc's line is fitted where α is 30,000 to 200,000 per cm, and no gap is given where it ends well below the cells' lowest transitions. The index is at 633 nm, from our DFT code's ε∞, with that spectrum's dispersion.", "check_against_measurements": {"summary": "Against measurements on dense films and bulk glasses of oxides and oxynitrides, this method's mean error, and its root-mean-square error in a change, were: density 1% low and 5% (45 cases); Young's modulus 18% low and 21% (29 cases); index 1% high and 3% (34 cases); dielectric constant κ 3% low and 37% (76 cases); Tauc gap 13% low and 23% (31 cases, and 1 with no value). Over amorphous materials of all sorts, they were 1% high and 2% for 50 bond lengths, and 1% high and 13% for 53 coordination numbers. No formation energy or thermal conductivity was compared. Those cases had ε∞ from VASP's finite field at one k-point, so the index and κ with our DFT code's ε∞ haven't been compared with measurements.", "properties": {"density": {"bar": "met", "least_change_taken_as_resolved": "12%"}, "Young's modulus": {"bar": "missed, with an error in a change of 21% (23% among films), against a bar of 11% and 64% for predicting no change", "least_change_taken_as_resolved": "26%"}, "refractive index": {"bar": "missed, with an error in a change of 4.1% among films, against a bar of 3.5% and 19% for predicting no change", "least_change_taken_as_resolved": "7%"}, "dielectric constant κ": {"bar": "missed, with an error in a change of 37% (45% among films), against a bar of 15% and 90% for predicting no change", "least_change_taken_as_resolved": "57%"}, "mean bond length": {"bar": "missed, with an error in a change of 2.7% among films, against a bar of 2% and 22% for predicting no change", "least_change_taken_as_resolved": "4%"}, "mean coordination number": {"bar": "missed, with an error in a change of 13% (15% among films), against a bar of 10% and 69% for predicting no change", "least_change_taken_as_resolved": "17%"}}}, "atoms_in_the_cell": {"Ga": 14, "In": 16, "O": 58, "Zn": 13}, "density_g_per_cm3": 6.164, "youngs_modulus_gpa": 118.819, "mean_coordination": 4.977, "mean_bond_length_angstrom": 2.041, "formation_energy_ev_per_atom": -1.817, "static_dielectric_constant": 14.417, "refractive_index": 2.091, "bulk_modulus_gpa": 114.518, "shear_modulus_gpa": 44.767, "electronic_dielectric_constant": 4.167, "hse06_gap_between_levels_at_gamma_ev": 2.599, "failures": [], "structure_from_the_learned_potential": {"cubic_cell_side_angstrom": 10.764, "positions_angstrom": {"Ga": [[5.555, 3.101, 3.653], [7.808, 6.162, 8.169], [7.936, 1.095, 0.029], [2.936, 10.113, 7.621], [2.972, 5.944, 3.792], [5.556, 7.658, 4.749], [10.599, 8.077, 8.491], [2.584, 3.208, 4.709], [5.115, 4.824, 6.426], [2.804, 1.283, 10.171], [3.793, 8.898, 2.847], [5.165, 10.556, 0.214], [8.224, 3.223, 8.274], [0.726, 8.2, 2.717]], "In": [[0.985, 10.65, 5.132], [9.521, 10.677, 2.766], [6.596, 10.085, 2.984], [8.623, 8.572, 5.559], [10.295, 2.624, 5.266], [2.649, 8.538, 10.616], [2.637, 4.896, 0.354], [8.819, 0.009, 7.812], [10.627, 2.899, 0.073], [0.141, 5.228, 3.049], [3.075, 3.343, 7.949], [5.652, 8.73, 7.813], [7.613, 8.488, 10.619], [4.136, 0.589, 4.936], [9.623, 5.881, 0.135], [8.052, 4.884, 5.434]], "O": [[10.565, 8.922, 4.311], [7.668, 6.552, 0.966], [0.621, 4.86, 10.21], [2.075, 9.297, 6.231], [6.046, 4.53, 4.776], [8.198, 9.21, 1.796], [3.152, 6.609, 10.096], [10.066, 9.129, 7.111], [0.847, 6.745, 7.593], [5.175, 9.218, 1.629], [0.884, 3.827, 4.376], [8.902, 4.912, 9.088], [8.421, 2.839, 4.355], [1.137, 1.275, 0.438], [4.754, 1.42, 9.817], [9.159, 1.542, 1.35], [2.219, 5.033, 2.34], [5.324, 7.04, 6.412], [7.48, 1.628, 7.309], [7.241, 7.908, 4.082], [9.811, 2.147, 9.058], [3.971, 5.282, 7.926], [7.329, 2.592, 9.884], [1.175, 3.526, 7.318], [2.41, 8.08, 1.882], [0.341, 9.798, 1.732], [6.465, 0.771, 1.152], [9.191, 7.492, 9.524], [9.033, 5.692, 3.819], [4.62, 10.669, 7.004], [5.015, 9.444, 4.341], [4.355, 7.084, 3.457], [6.834, 4.657, 7.443], [2.688, 3.132, 10.001], [3.374, 4.844, 5.236], [10.338, 0.901, 6.46], [4.907, 4.676, 0.214], [8.862, 10.437, 9.94], [7.356, 9.526, 6.953], [1.373, 6.865, 4.139], [2.385, 1.562, 5.623], [0.903, 9.055, 9.616], [8.198, 10.533, 4.374], [9.757, 4.173, 1.506], [8.567, 6.678, 6.574], [3.793, 2.608, 3.459], [2.732, 10.383, 3.498], [10.391, 6.979, 1.838], [0.231, 1.15, 3.644], [4.718, 2.89, 6.844], [6.482, 7.085, 9.099], [5.96, 1.329, 4.198], [3.567, 8.618, 8.532], [6.17, 9.688, 9.699], [3.277, 10.487, 0.325], [2.185, 0.811, 8.463], [6.503, 3.517, 2.09], [9.352, 3.822, 6.765]], "Zn": [[8.408, 3.091, 2.438], [10.724, 4.861, 8.006], [8.446, 7.213, 2.688], [5.015, 5.907, 9.485], [1.651, 0.552, 2.209], [0.573, 1.777, 7.906], [10.723, 10.375, 10.669], [2.751, 6.792, 8.092], [7.513, 1.356, 5.355], [6.37, 5.278, 1.319], [0.926, 7.729, 5.811], [5.661, 2.843, 0.137], [5.563, 1.454, 7.927]]}}, "structure_relaxed_by_dft": {"cubic_cell_side_angstrom": 10.734, "positions_angstrom": {"Ga": [[5.537, 3.091, 3.638], [7.792, 6.166, 8.164], [7.908, 1.084, 0.024], [2.917, 10.072, 7.606], [2.982, 5.899, 3.763], [5.554, 7.596, 4.723], [10.57, 8.05, 8.462], [2.571, 3.182, 4.675], [5.103, 4.817, 6.409], [2.799, 1.299, 10.154], [3.799, 8.849, 2.829], [5.148, 10.538, 0.214], [8.171, 3.226, 8.251], [0.741, 8.182, 2.701]], "In": [[0.972, 10.612, 5.121], [9.511, 10.662, 2.752], [6.582, 10.061, 2.98], [8.609, 8.554, 5.532], [10.276, 2.632, 5.283], [2.652, 8.516, 10.587], [2.622, 4.877, 0.34], [8.789, 0.008, 7.797], [10.583, 2.9, 0.083], [0.146, 5.223, 3.04], [3.057, 3.307, 7.882], [5.631, 8.711, 7.785], [7.571, 8.47, 10.597], [4.13, 0.56, 4.935], [9.576, 5.866, 0.141], [8.034, 4.888, 5.413]], "O": [[10.53, 8.892, 4.29], [7.631, 6.555, 0.976], [0.605, 4.85, 10.161], [2.074, 9.253, 6.203], [6.033, 4.544, 4.742], [8.192, 9.199, 1.79], [3.133, 6.589, 10.069], [10.05, 9.11, 7.078], [0.841, 6.708, 7.567], [5.183, 9.16, 1.597], [0.876, 3.823, 4.365], [8.849, 4.887, 9.096], [8.403, 2.857, 4.355], [1.136, 1.298, 0.443], [4.74, 1.429, 9.806], [9.138, 1.546, 1.343], [2.204, 4.986, 2.324], [5.295, 7.001, 6.397], [7.46, 1.624, 7.288], [7.231, 7.894, 4.062], [9.761, 2.115, 9.052], [3.946, 5.246, 7.911], [7.279, 2.574, 9.852], [1.15, 3.486, 7.271], [2.421, 8.026, 1.865], [0.364, 9.783, 1.721], [6.448, 0.771, 1.18], [9.142, 7.468, 9.483], [9.045, 5.735, 3.842], [4.611, 10.63, 6.989], [5.002, 9.391, 4.327], [4.389, 7.01, 3.398], [6.807, 4.648, 7.433], [2.679, 3.14, 9.938], [3.371, 4.812, 5.227], [10.296, 0.892, 6.444], [4.877, 4.679, 0.25], [8.836, 10.385, 9.913], [7.34, 9.489, 6.929], [1.395, 6.849, 4.118], [2.383, 1.545, 5.613], [0.913, 9.04, 9.574], [8.189, 10.51, 4.363], [9.719, 4.174, 1.514], [8.537, 6.675, 6.557], [3.773, 2.591, 3.409], [2.728, 10.336, 3.491], [10.376, 6.962, 1.807], [0.241, 1.163, 3.639], [4.717, 2.861, 6.793], [6.445, 7.083, 9.084], [5.941, 1.315, 4.181], [3.568, 8.585, 8.518], [6.165, 9.7, 9.651], [3.257, 10.465, 0.353], [2.182, 0.812, 8.443], [6.481, 3.521, 2.074], [9.317, 3.829, 6.76]], "Zn": [[8.377, 3.082, 2.435], [10.703, 4.837, 8.003], [8.452, 7.232, 2.677], [4.995, 5.882, 9.463], [1.667, 0.574, 2.208], [0.556, 1.745, 7.914], [10.7, 10.357, 10.63], [2.744, 6.766, 8.072], [7.5, 1.358, 5.339], [6.3, 5.322, 1.379], [0.911, 7.686, 5.788], [5.644, 2.856, 0.175], [5.555, 1.448, 7.917]]}}, "run_times": ["r²SCAN response to a field in our DFT code, 4 runs (101 atoms): 26 to 27 s each on one H100."]}